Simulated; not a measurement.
{"material": "Mg(0001) on TiSi-ended Ti₅Si₃(0001) (Mn₅Si₃ structure)", "family": "metal films on silicides and a germanide", "design": {"metal": "Mg(0001)", "substrate": "Ti5Si3(0001):TiSi"}, "interface": "Mg(0001) on TiSi-ended Ti₅Si₃(0001) (Mn₅Si₃ structure)", "metal_structure": "hcp", "model": "A clean film on a clean face, at 0 K. It is strained to a common cell with at least six of its atoms to a layer, and never to a smaller one or a multiple of that, even where the two lattices match, so it usually meets the face at many different sites. The work of adhesion is the work to part them, or twice the metal's surface energy if that is less. The contact angle follows from it by the Young–Dupré equation.", "method": "r²SCAN+rVV10 with PAW at 450 eV, in the DFT code. The learned potential PET-MAD searched for the face's reconstruction and the film's placing, and DFT relaxed the lowest that it found, with the ceramic's lower half held and the film's outer layers rigid. There is no dipole correction. Each material's crystal and surface energy, and an insulator's band edges, were calculated once beforehand, and aren't among this design's timed runs.", "check_against_measurements": {"summary": "No measurement of wetting was found for these crystals, so the values are unchecked. On insulating oxides and halides, the same method's changes were 0.73 J/m² off, against 0.84 for predicting none.", "properties": {}}, "warnings": ["This face's ending names its highest atoms, or an ionic crystal's highest cation, which needn't make up its whole outer plane."], "work_of_adhesion_J_per_m2": 1.33, "work_to_part_J_per_m2": 1.86, "work_to_part_before_sides_relax_J_per_m2": 2.05, "work_to_part_by_PET_MAD_J_per_m2": 1.67, "given_back_as_sides_relax_J_per_m2": {"film": 0.1, "ceramic": 0.09}, "contact_angle_degrees": 0, "metal_surface_energy_J_per_m2": 0.66, "ceramic_surface_energy_mean_of_both_faces_J_per_m2": 2.35, "first_layer_above_highest_ceramic_atom_angstrom": 2.15, "first_layer_to_nearest_ceramic_atom": {"Mg–Ti": {"least_angstrom": 2.84, "mean_angstrom": 3.02, "film_atoms": 16, "film_atoms_near_the_least": 13, "near_means_within_angstrom": 0.35}, "Mg–Si": {"least_angstrom": 2.61, "mean_angstrom": 2.84, "film_atoms": 16, "film_atoms_near_the_least": 14, "near_means_within_angstrom": 0.35}}, "in_the_top_angstrom_of_a_cell_of_the_bare_face": "3 Si and 3 Ti", "area_angstrom2": 143.5, "film_principal_strains": [0.0107, 0.0107], "angle_as_laid_between_film_shortest_in_plane_bond_and_face_shortest_repeat_degrees": 30.0, "k_mesh": [3, 3, 1], "crystals": ["Ti₅Si₃ is indexed in P63/mcm, with a = 7.432 Å, c = 5.100 Å, as DFT relaxed it. It started from the Crystallography Open Database's entry 1541130, which PET-MAD relaxed first."], "structure_relaxed_by_PET_MAD": {"cell_angstrom": [[0.0, 12.872, 0.0], [-11.148, 6.436, 0.0], [0.0, 0.0, 30.012]], "elements": ["Ti", "Ti", "Ti", "Ti", "Ti", "Ti", "Ti", "Ti", "Ti", "Si", "Si", "Si", "Si", "Si", "Si", "Si", "Si", "Si", "Ti", "Ti", "Ti", "Ti", "Ti", "Ti", "Ti", "Ti", "Ti", "Ti", "Ti", "Ti", "Ti", "Ti", "Ti", "Si", "Si", "Si", "Si", "Si", "Si", "Si", "Si", "Si", "Ti", "Ti", "Ti", "Ti", "Ti", "Ti", "Ti", "Ti", "Ti", "Ti", "Ti", "Ti", "Ti", "Ti", "Ti", "Si", "Si", "Si", "Si", "Si", "Si", "Si", "Si", "Si", "Ti", "Ti", "Ti", "Ti", "Ti", "Ti", "Ti", "Ti", "Ti", "Ti", "Ti", "Ti", "Ti", "Ti", "Ti", "Si", "Si", "Si", "Si", "Si", "Si", "Si", "Si", "Si", "Ti", "Ti", "Ti", "Ti", "Ti", "Ti", "Mg", "Mg", "Mg", "Mg", "Mg", "Mg", "Mg", "Mg", "Mg", "Mg", "Mg", "Mg", "Mg", "Mg", "Mg", "Mg", "Mg", "Mg", "Mg", "Mg", "Mg", "Mg", "Mg", "Mg", "Mg", "Mg", "Mg", "Mg", "Mg", "Mg", "Mg", "Mg", "Mg", "Mg", "Mg", "Mg", "Mg", "Mg", "Mg", "Mg", "Mg", "Mg", "Mg", "Mg", "Mg", "Mg", "Mg", "Mg", "Mg", "Mg", "Mg", "Mg", "Mg", "Mg", "Mg", "Mg", "Mg", "Mg", "Mg", "Mg", "Mg", "Mg", "Mg", "Mg"], "positions_angstrom": [[-1.95, 6.473, 14.309], [-9.465, 6.486, 14.274], [-5.587, 12.781, 14.313], [-0.943, 1.652, 14.21], [-8.274, 14.316, 14.369], [-4.588, 7.921, 14.282], [-8.272, 11.246, 14.31], [-4.662, 4.894, 14.301], [-0.874, 11.441, 14.273], [-10.345, 12.795, 14.498], [-6.718, 6.402, 14.39], [-2.926, 12.962, 14.296], [-2.302, 3.954, 14.419], [-9.685, 16.779, 14.582], [-5.911, 10.254, 14.228], [-9.747, 9.033, 14.264], [-5.917, 15.332, 14.472], [-2.206, 9.02, 14.445], [-11.211, 10.765, 13.238], [-7.446, 4.225, 13.375], [-3.656, 10.74, 13.312], [-3.719, 2.201, 13.226], [-11.104, 15.002, 13.395], [-7.461, 8.544, 13.317], [-9.297, 12.847, 11.903], [-5.567, 6.451, 11.878], [-1.813, 12.88, 11.84], [-2.816, 4.87, 11.871], [-10.197, 17.667, 11.912], [-6.531, 11.306, 11.849], [-10.247, 8.002, 11.834], [-6.489, 14.461, 11.892], [-2.798, 8.059, 11.888], [-0.795, 6.464, 11.893], [-8.216, 6.41, 11.914], [-4.474, 12.869, 11.895], [-1.483, 2.567, 11.818], [-8.885, 15.372, 11.934], [-5.194, 8.999, 11.913], [-8.916, 10.307, 11.903], [-5.207, 3.908, 11.883], [-1.44, 10.327, 11.912], [-3.734, 2.151, 10.584], [0.014, 8.586, 10.625], [-7.436, 8.572, 10.605], [-0.0, 4.312, 10.587], [-7.448, 4.276, 10.621], [-3.704, 10.724, 10.604], [-1.859, 6.436, 9.332], [-9.29, 6.436, 9.332], [-5.575, 12.872, 9.332], [-0.929, 1.608, 9.332], [-8.36, 14.48, 9.332], [-4.644, 8.044, 9.332], [-8.36, 11.264, 9.332], [-4.644, 4.828, 9.332], [-0.929, 11.264, 9.332], [-10.346, 12.872, 9.332], [-6.63, 6.436, 9.332], [-2.915, 12.872, 9.332], [-2.259, 3.912, 9.332], [-9.69, 16.784, 9.332], [-5.974, 10.348, 9.332], [-9.69, 8.96, 9.332], [-5.974, 15.396, 9.332], [-2.259, 8.96, 9.332], [-0.0, 4.291, 8.001], [-7.432, 4.291, 8.001], [-3.716, 10.727, 8.001], [-3.715, 2.145, 8.001], [-11.147, 15.017, 8.001], [-7.431, 8.581, 8.001], [-9.306, 12.872, 6.938], [-5.59, 6.436, 6.938], [-1.874, 12.872, 6.938], [-2.779, 4.813, 6.937], [-10.21, 17.685, 6.937], [-6.494, 11.249, 6.937], [-10.21, 8.06, 6.937], [-6.494, 14.496, 6.937], [-2.778, 8.06, 6.937], [-0.793, 6.436, 6.653], [-8.224, 6.436, 6.653], [-4.509, 12.872, 6.653], [-1.461, 2.531, 6.653], [-8.893, 15.404, 6.653], [-5.177, 8.968, 6.653], [-8.893, 10.341, 6.656], [-5.178, 3.904, 6.656], [-1.462, 10.341, 6.656], [-3.717, 2.146, 5.5], [-0.001, 8.582, 5.5], [-7.433, 8.582, 5.5], [-11.147, 10.727, 5.5], [-7.431, 4.291, 5.5], [-3.715, 10.727, 5.5], [-11.411, 23.359, 16.257], [-8.718, 21.591, 16.654], [-5.994, 20.029, 16.86], [-14.419, 24.834, 16.809], [-11.614, 19.85, 16.764], [-8.893, 18.389, 16.923], [-6.221, 16.915, 16.697], [-14.638, 21.514, 16.231], [-11.672, 16.727, 16.881], [-8.971, 15.334, 17.027], [-6.304, 13.76, 16.908], [-14.515, 18.213, 16.598], [-11.676, 26.556, 16.787], [-8.891, 25.118, 16.93], [-6.209, 23.435, 16.812], [-14.469, 27.96, 16.892], [-13.508, 23.192, 19.259], [-10.755, 21.64, 19.243], [-7.965, 20.068, 19.359], [-5.156, 18.429, 19.378], [-13.563, 20.032, 19.246], [-10.768, 18.417, 19.425], [-7.928, 16.85, 19.413], [-5.14, 15.255, 19.304], [-13.581, 16.833, 19.354], [-10.805, 15.188, 19.416], [-7.977, 13.624, 19.484], [-5.187, 12.035, 19.339], [-13.559, 26.44, 19.407], [-10.802, 24.832, 19.316], [-8.002, 23.271, 19.346], [-5.21, 21.689, 19.357], [-11.697, 23.264, 21.95], [-8.91, 21.655, 21.95], [-6.123, 20.046, 21.95], [-14.484, 24.873, 21.95], [-11.697, 20.046, 21.95], [-8.91, 18.437, 21.95], [-6.123, 16.828, 21.95], [-14.484, 21.655, 21.95], [-11.697, 16.828, 21.95], [-8.91, 15.219, 21.95], [-6.123, 13.61, 21.95], [-14.484, 18.437, 21.95], [-11.697, 26.482, 21.95], [-8.91, 24.873, 21.95], [-6.123, 23.264, 21.95], [-14.484, 28.091, 21.95], [-13.555, 23.264, 24.512], [-10.768, 21.655, 24.512], [-7.981, 20.046, 24.512], [-5.194, 18.437, 24.512], [-13.555, 20.046, 24.512], [-10.768, 18.437, 24.512], [-7.981, 16.828, 24.512], [-5.194, 15.219, 24.512], [-13.555, 16.828, 24.512], [-10.768, 15.219, 24.512], [-7.981, 13.61, 24.512], [-5.194, 12.001, 24.512], [-13.555, 26.482, 24.512], [-10.768, 24.873, 24.512], [-7.981, 23.264, 24.512], [-5.194, 21.655, 24.512]]}, "structure_relaxed_by_DFT": {"cell_angstrom": [[0.0, 12.872, 0.0], [-11.148, 6.436, 0.0], [0.0, 0.0, 30.012]], "elements": ["Ti", "Ti", "Ti", "Ti", "Ti", "Ti", "Ti", "Ti", "Ti", "Si", "Si", "Si", "Si", "Si", "Si", "Si", "Si", "Si", "Ti", "Ti", "Ti", "Ti", "Ti", "Ti", "Ti", "Ti", "Ti", "Ti", "Ti", "Ti", "Ti", "Ti", "Ti", "Si", "Si", "Si", "Si", "Si", "Si", "Si", "Si", "Si", "Ti", "Ti", "Ti", "Ti", "Ti", "Ti", "Ti", "Ti", "Ti", "Ti", "Ti", "Ti", "Ti", "Ti", "Ti", "Si", "Si", "Si", "Si", "Si", "Si", "Si", "Si", "Si", "Ti", "Ti", "Ti", "Ti", "Ti", "Ti", "Ti", "Ti", "Ti", "Ti", "Ti", "Ti", "Ti", "Ti", "Ti", "Si", "Si", "Si", "Si", "Si", "Si", "Si", "Si", "Si", "Ti", "Ti", "Ti", "Ti", "Ti", "Ti", "Mg", "Mg", "Mg", "Mg", "Mg", "Mg", "Mg", "Mg", "Mg", "Mg", "Mg", "Mg", "Mg", "Mg", "Mg", "Mg", "Mg", "Mg", "Mg", "Mg", "Mg", "Mg", "Mg", "Mg", "Mg", "Mg", "Mg", "Mg", "Mg", "Mg", "Mg", "Mg", "Mg", "Mg", "Mg", "Mg", "Mg", "Mg", "Mg", "Mg", "Mg", "Mg", "Mg", "Mg", "Mg", "Mg", "Mg", "Mg", "Mg", "Mg", "Mg", "Mg", "Mg", "Mg", "Mg", "Mg", "Mg", "Mg", "Mg", "Mg", "Mg", "Mg", "Mg", "Mg"], "positions_angstrom": [[-1.911, 6.498, 14.305], [-9.466, 6.498, 14.236], [-5.55, 12.785, 14.285], [-0.971, 1.716, 14.21], [-8.279, 14.329, 14.33], [-4.592, 7.932, 14.263], [-8.28, 11.234, 14.283], [-4.694, 4.876, 14.292], [-0.874, 11.45, 14.231], [-10.348, 12.799, 14.506], [-6.732, 6.409, 14.38], [-2.918, 12.975, 14.293], [-2.312, 3.977, 14.456], [-9.684, 16.783, 14.591], [-5.908, 10.262, 14.189], [-9.755, 9.042, 14.258], [-5.914, 15.337, 14.484], [-2.204, 9.045, 14.45], [-11.229, 10.772, 13.211], [-7.446, 4.218, 13.339], [-3.644, 10.762, 13.275], [-3.714, 2.22, 13.204], [-11.097, 15.006, 13.358], [-7.477, 8.55, 13.287], [-9.317, 12.845, 11.876], [-5.576, 6.457, 11.846], [-1.816, 12.888, 11.813], [-2.808, 4.857, 11.855], [-10.181, 17.646, 11.89], [-6.534, 11.315, 11.804], [-10.251, 8.008, 11.81], [-6.474, 14.48, 11.87], [-2.796, 8.076, 11.864], [-0.809, 6.468, 11.875], [-8.218, 6.416, 11.903], [-4.47, 12.878, 11.884], [-1.48, 2.565, 11.795], [-8.874, 15.359, 11.907], [-5.198, 9.01, 11.924], [-8.921, 10.308, 11.897], [-5.198, 3.923, 11.863], [-1.437, 10.339, 11.891], [-3.733, 2.154, 10.576], [0.014, 8.586, 10.616], [-7.433, 8.575, 10.596], [0.001, 4.314, 10.579], [-7.446, 4.279, 10.613], [-3.706, 10.724, 10.595], [-1.859, 6.436, 9.332], [-9.29, 6.436, 9.332], [-5.575, 12.872, 9.332], [-0.929, 1.608, 9.332], [-8.36, 14.48, 9.332], [-4.644, 8.044, 9.332], [-8.36, 11.264, 9.332], [-4.644, 4.828, 9.332], [-0.929, 11.264, 9.332], [-10.346, 12.872, 9.332], [-6.63, 6.436, 9.332], [-2.915, 12.872, 9.332], [-2.259, 3.912, 9.332], [-9.69, 16.784, 9.332], [-5.974, 10.348, 9.332], [-9.69, 8.96, 9.332], [-5.974, 15.396, 9.332], [-2.259, 8.96, 9.332], [-0.0, 4.291, 8.001], [-7.432, 4.291, 8.001], [-3.716, 10.727, 8.001], [-3.715, 2.145, 8.001], [-11.147, 15.017, 8.001], [-7.431, 8.581, 8.001], [-9.306, 12.872, 6.938], [-5.59, 6.436, 6.938], [-1.874, 12.872, 6.938], [-2.779, 4.813, 6.937], [-10.21, 17.685, 6.937], [-6.494, 11.249, 6.937], [-10.21, 8.06, 6.937], [-6.494, 14.496, 6.937], [-2.778, 8.06, 6.937], [-0.793, 6.436, 6.653], [-8.224, 6.436, 6.653], [-4.509, 12.872, 6.653], [-1.461, 2.531, 6.653], [-8.893, 15.404, 6.653], [-5.177, 8.968, 6.653], [-8.893, 10.341, 6.656], [-5.178, 3.904, 6.656], [-1.462, 10.341, 6.656], [-3.717, 2.146, 5.5], [-0.001, 8.582, 5.5], [-7.433, 8.582, 5.5], [-11.147, 10.727, 5.5], [-7.431, 4.291, 5.5], [-3.715, 10.727, 5.5], [-11.391, 23.368, 16.269], [-8.734, 21.549, 16.657], [-5.981, 19.992, 16.842], [-14.414, 24.829, 16.774], [-11.59, 19.809, 16.72], [-8.868, 18.359, 16.886], [-6.185, 16.881, 16.752], [-14.636, 21.499, 16.248], [-11.657, 16.688, 16.838], [-8.956, 15.311, 17.017], [-6.311, 13.726, 16.868], [-14.484, 18.173, 16.586], [-11.66, 26.52, 16.832], [-8.865, 25.11, 16.9], [-6.191, 23.382, 16.77], [-14.452, 27.91, 16.877], [-13.513, 23.202, 19.26], [-10.764, 21.638, 19.226], [-7.973, 20.055, 19.341], [-5.153, 18.428, 19.366], [-13.552, 20.039, 19.225], [-10.759, 18.41, 19.383], [-7.926, 16.845, 19.385], [-5.138, 15.241, 19.29], [-13.558, 16.835, 19.327], [-10.794, 15.192, 19.387], [-7.97, 13.622, 19.452], [-5.176, 12.026, 19.307], [-13.551, 26.44, 19.393], [-10.789, 24.828, 19.308], [-7.996, 23.264, 19.321], [-5.202, 21.684, 19.344], [-11.694, 23.267, 21.894], [-8.907, 21.658, 21.894], [-6.12, 20.049, 21.894], [-14.481, 24.876, 21.894], [-11.694, 20.049, 21.894], [-8.907, 18.44, 21.894], [-6.12, 16.831, 21.894], [-14.481, 21.658, 21.894], [-11.694, 16.831, 21.894], [-8.907, 15.222, 21.894], [-6.12, 13.612, 21.894], [-14.481, 18.44, 21.894], [-11.694, 26.485, 21.894], [-8.907, 24.876, 21.894], [-6.12, 23.267, 21.894], [-14.481, 28.094, 21.894], [-13.552, 23.267, 24.457], [-10.765, 21.658, 24.457], [-7.978, 20.049, 24.457], [-5.191, 18.44, 24.457], [-13.552, 20.049, 24.457], [-10.765, 18.44, 24.457], [-7.978, 16.831, 24.457], [-5.191, 15.222, 24.457], [-13.552, 16.831, 24.457], [-10.765, 15.222, 24.457], [-7.978, 13.612, 24.457], [-5.191, 12.004, 24.457], [-13.552, 26.485, 24.457], [-10.765, 24.876, 24.457], [-7.978, 23.267, 24.457], [-5.191, 21.658, 24.457]]}, "work_of_adhesion_is_capped": "The calculated work to part is larger than the metal's own work of cohesion, so the work of adhesion is the latter. The work to part is the interface's, and a margin of under about 0.1 J/m² doesn't settle which would break first.", "run_times": ["search of a film's placings with PET-MAD (160 atoms): 114 s on 16 vCPUs (AMD EPYC).", "r²SCAN+rVV10 relaxation of a slab, 5 runs (64 to 160 atoms): 37 to 398 s each on 16 vCPUs (AMD EPYC)."]}